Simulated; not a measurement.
{"formula": "CaFeO2", "space_group": "P-42_1m", "property": "altermagnetism and spin splitting", "method": {"name": "r²SCAN+U (U = 2.5 eV on Fe)", "program": "dft", "known_error": "Its classing of a given order agreed with a second analysis for all 137 antiferromagnets in our tests, so it is as sure as the calculated order and structure."}, "notes": ["The remaining notes are on the crystal's structure and ground state.", "In our tests on oxides, the gap in r²SCAN with a U missed measured ones by 0.5 eV on average, and was about as often too wide as too narrow.", "r²SCAN+U can choose the wrong magnetic order, or give one to a crystal that really has none."], "caution": "The crystal's structure or ground state is in some doubt; see the notes after the results.", "values": {"is_altermagnet": false, "largest_spin_moment_within_a_sphere_μB": 3.35, "best_other_order_less_best_altermagnet_meV_per_magnetic_atom": -14}, "structure": {"cell": {"a": 5.507, "c": 3.379}, "sites": [["Ca", "2c", 0, 0.5, 0.4164], ["Fe", "2a", 0, 0, 0], ["O", "4e", 0.222, 0.722, 0.8883]], "relaxed_in": "r²SCAN+U (U = 2.5 eV on Fe)", "starting_structure": "a calculated one from the Materials Project"}, "ground_state": {"method": "r²SCAN+U", "program": "dft", "energy_above_hull_meV_per_atom": 35, "magnetic_order": "antiferromagnetic"}, "notes_on_the_results": {"notes": ["In the calculated order, spins are opposed in all of the Fe–Fe pairs at 3.38 Å and in all at 3.89 Å. The real crystal's pattern can be another.", "It isn't an altermagnet, since a translation takes one spin's atoms to the other's, which makes the two spins' bands the same at every k-point. Of the orders that were searched, the best altermagnet lies 14 meV per Fe higher. That compares the best order of each sort on the structure and k-points of the search's rougher runs, and so leaves out what each gains by relaxing.", "The remaining notes are on the crystal's structure and ground state.", "The lowest calculated mixture of competing phases rests on the fitted energy of Fe, with which that metal's compounds are usually off by 0.1 eV for each of its atoms, and seldom by over 0.3. Alloys and other metal-rich compounds of Fe are left out in r²SCAN+U, and one of them might lower the mixture."]}}